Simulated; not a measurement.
{"material": "amorphous Ti₀.₈Al₀.₂O₁.₉ on GaAs", "family": "amorphous insulators on silicon, germanium and other cubic channels", "design": {"channel": "GaAs", "host": "Ti", "guest": "Al", "share": 0.2, "nitrogen": 0}, "what": "one cell of amorphous Ti₀.₈Al₀.₂O₁.₉", "formula": "Al8Ti32O76", "method": "Quenched from the melt with the learned potential PET-MAD, which also gave the vibrations, and relaxed with its cell in r²SCAN (our DFT code). The gap with vibrations is from one snapshot, so its difference from the gap at rest is noisy. A gap is at Γ. It passes over one filled level for every 20 anions, and up to as many empty ones that are spread over fewer than ten atoms. The number of empty levels that are passed over is 0 in r²SCAN, 0 in HSE06, and in dielectric-dependent PBE0 0 at rest and 1 in the snapshot. So those four gaps may not all end on the same level. With no empty level passed over in each, and the same filled ones, the gaps would be 3.22, 4.41, 5.10 and 4.82 eV. Our DFT code is version 0.2.0, and VASP is version 6.6.1, in our patched build r10. PET-MAD gives forces in two ways, as the gradient of its energy and by a quicker direct prediction, which needn't agree with it. This cell was quenched with the gradient, and the glasses in the method's own check against measurements with the direct forces. The optical permittivity is from r²SCAN in VASP.", "check_against_measurements": {"summary": "This method failed its check, against internal photoemission from one group on 12 channels and photoemission from seven groups on silicon. Between channels, a change in the insulator's conduction edge over the channel's valence edge was 0.68 eV off (root mean square), where 0.5 was allowed and predicting no change gives 0.70. A change of insulator was 0.69 eV off for electrons, against 0.64, and 0.87 for holes, against 0.92. Without silica, both were about twice as far off as predicting no change. Against internal photoemission, the conduction edges of insulators other than silica lay 0.5 eV too low on silicon, on average, and 0.5 eV too high on germanium. Barriers for holes were 0.7 eV too high on average, and Al₂O₃'s and HfO₂'s on silicon 0.9 to 2.3 eV too high. Nine of the alloy channels weren't compared, SiGe among them. The channel's gap, which the barrier for electrons subtracts, is unchecked, as are the density, the permittivity and the bonds.", "properties": {}}, "caveats": ["By our own rule, a cell is partly crystallised if its cations' strongest Bragg peak is over half a perfect crystal's. Glassy ones have 0.15 to 0.4 of it, and some lie between.", "The hybrid's gaps of these glasses can miss those of real films by about 2 eV either way. Silica's is 9.9 eV against a measured 8.9 (Afanas'ev and Stesmans, 2000)."], "quench_ps": 14.7, "partly_crystallised": false, "density_g_cm3": 3.211, "optical_permittivity_zz": 4.148, "gap_ev": {"r2scan": 3.217, "hse06": 4.415, "dielectric_dependent_pbe0": 5.099, "dielectric_dependent_pbe0_with_vibrations": 4.936}, "cations": {"Al": {"anions_around": 4.625, "median_bond_angstrom": 1.81}, "Ti": {"anions_around": 5.344, "median_bond_angstrom": 1.912}}, "largest_force_left_ev_angstrom": 0.047, "structure_from_learned_potential": {"lattice_angstrom": [[11.545, 0.0, 0.0], [0.0, 11.545, 0.0], [0.0, 0.0, 11.545]], "sites_fractional": [["O", 0.4753, 0.755, 0.3353], ["O", 0.0289, 0.5517, 0.5208], ["O", 0.186, 0.1656, 0.3365], ["O", 0.5136, 0.9091, 0.7125], ["Ti", 0.7281, 0.6777, 0.7234], ["Ti", 0.4718, 0.9328, 0.3341], ["Al", 0.9402, 0.9147, 0.5227], ["Ti", 0.211, 0.0534, 0.4355], ["O", 0.3166, 0.3154, 0.5796], ["O", 0.069, 0.5873, 0.2286], ["O", 0.0188, 0.2817, 0.4652], ["Ti", 0.8792, 0.8989, 0.819], ["O", 0.7789, 0.9776, 0.1747], ["O", 0.8688, 0.4761, 0.1509], ["Al", 0.1023, 0.8494, 0.7416], ["Ti", 0.3961, 0.9526, 0.0362], ["Al", 0.1871, 0.5278, 0.5062], ["O", 0.3386, 0.6805, 0.7741], ["O", 0.8646, 0.1626, 0.6138], ["Ti", 0.2372, 0.3956, 0.9737], ["O", 0.0383, 0.3314, 0.2193], ["Ti", 0.015, 0.3098, 0.8489], ["O", 0.6789, 0.5301, 0.7355], ["Ti", 0.7553, 0.1668, 0.8957], ["O", 0.6082, 0.5934, 0.1637], ["O", 0.5511, 0.3105, 0.6406], ["Ti", 0.0188, 0.1729, 0.5686], ["O", 0.5708, 0.0238, 0.2579], ["O", 0.2132, 0.4673, 0.1283], ["O", 0.8518, 0.7184, 0.8284], ["O", 0.4393, 0.6838, 0.0512], ["O", 0.4693, 0.094, 0.0631], ["O", 0.3675, 0.0209, 0.4049], ["Ti", 0.4376, 0.413, 0.5338], ["O", 0.6472, 0.7473, 0.6025], ["O", 0.2368, 0.8925, 0.6906], ["O", 0.4021, 0.7529, 0.5712], ["O", 0.0422, 0.8194, 0.1966], ["O", 0.0576, 0.9283, 0.8649], ["Ti", 0.7114, 0.4884, 0.4421], ["Ti", 0.3742, 0.8274, 0.7111], ["Ti", 0.4831, 0.2485, 0.0236], ["O", 0.3977, 0.858, 0.8969], ["Ti", 0.5894, 0.6223, 0.9892], ["O", 0.2447, 0.7086, 0.2099], ["O", 0.8801, 0.266, 0.9072], ["O", 0.6816, 0.1684, 0.0385], ["O", 0.7487, 0.5851, 0.9997], ["Ti", 0.2337, 0.5394, 0.2678], ["O", 0.0752, 0.3883, 0.9831], ["Ti", 0.5301, 0.1629, 0.7428], ["Ti", 0.6391, 0.0297, 0.1142], ["Ti", 0.9063, 0.9053, 0.1315], ["O", 0.6078, 0.0659, 0.8415], ["O", 0.1955, 0.6509, 0.4103], ["O", 0.2495, 0.3612, 0.8101], ["O", 0.9991, 0.0225, 0.0901], ["O", 0.5175, 0.2815, 0.8691], ["Ti", 0.7685, 0.5825, 0.2], ["Al", 0.4046, 0.7141, 0.2032], ["O", 0.1916, 0.125, 0.5787], ["Ti", 0.567, 0.4208, 0.7742], ["O", 0.3958, 0.5563, 0.2479], ["Ti", 0.02, 0.573, 0.6908], ["O", 0.287, 0.5404, 0.9193], ["O", 0.1855, 0.8958, 0.3889], ["O", 0.4378, 0.4801, 0.7089], ["O", 0.686, 0.446, 0.2954], ["Ti", 0.1055, 0.039, 0.9725], ["O", 0.8465, 0.0432, 0.8675], ["O", 0.8346, 0.7223, 0.1539], ["O", 0.9684, 0.8926, 0.6731], ["Ti", 0.1093, 0.7049, 0.1101], ["Ti", 0.5252, 0.4502, 0.2524], ["O", 0.3752, 0.144, 0.74], ["O", 0.332, 0.2834, 0.0248], ["Al", 0.2968, 0.5184, 0.7614], ["O", 0.345, 0.5266, 0.5048], ["O", 0.5932, 0.9175, 0.0113], ["O", 0.0775, 0.7014, 0.754], ["O", 0.8773, 0.8525, 0.9843], ["Ti", 0.0247, 0.4522, 0.1312], ["Al", 0.9182, 0.6474, 0.4803], ["Ti", 0.3299, 0.7036, 0.9343], ["Al", 0.5938, 0.8956, 0.8509], ["Ti", 0.1212, 0.7716, 0.3452], ["Ti", 0.2511, 0.2358, 0.6915], ["O", 0.7524, 0.3617, 0.5205], ["O", 0.4838, 0.3732, 0.3833], ["O", 0.8592, 0.6404, 0.6218], ["O", 0.0096, 0.621, 0.0145], ["Ti", 0.7272, 0.2329, 0.6114], ["O", 0.0256, 0.0315, 0.479], ["O", 0.4041, 0.8772, 0.1767], ["Ti", 0.6564, 0.9308, 0.5945], ["O", 0.2525, 0.0047, 0.0242], ["O", 0.6114, 0.7312, 0.8666], ["O", 0.5778, 0.5604, 0.4871], ["O", 0.1992, 0.76, 0.9905], ["O", 0.0751, 0.2494, 0.7052], ["Al", 0.1108, 0.2969, 0.3464], ["O", 0.5394, 0.4983, 0.9204], ["O", 0.1816, 0.5233, 0.661], ["O", 0.5244, 0.3479, 0.138], ["O", 0.1072, 0.177, 0.9113], ["Ti", 0.5246, 0.7221, 0.4897], ["O", 0.1893, 0.4275, 0.378], ["O", 0.8141, 0.6012, 0.3783], ["Ti", 0.867, 0.684, 0.9871], ["O", 0.7901, 0.9313, 0.5223], ["O", 0.9803, 0.784, 0.4425], ["O", 0.563, 0.8912, 0.4676], ["O", 0.7298, 0.888, 0.7545], ["O", 0.9791, 0.4557, 0.7824], ["O", 0.7084, 0.2601, 0.7675], ["O", 0.628, 0.0985, 0.6089]]}, "structure_after_r2scan": {"lattice_angstrom": [[11.654, 0.121, 0.302], [0.121, 11.24, 0.033], [0.302, 0.033, 11.709]], "sites_fractional": [["O", 0.4822, 0.7453, 0.33], ["O", 0.0362, 0.5496, 0.5323], ["O", 0.1982, 0.165, 0.3448], ["O", 0.5104, 0.9138, 0.7055], ["Ti", 0.7265, 0.6774, 0.7233], ["Ti", 0.4755, 0.927, 0.3326], ["Al", 0.9444, 0.9127, 0.5295], ["Ti", 0.2117, 0.0479, 0.4411], ["O", 0.3196, 0.3159, 0.5867], ["O", 0.0616, 0.5887, 0.244], ["O", 0.0198, 0.284, 0.4719], ["Ti", 0.8677, 0.8911, 0.816], ["O", 0.7753, 0.9791, 0.1645], ["O", 0.8707, 0.4661, 0.15], ["Al", 0.1026, 0.8581, 0.7426], ["Ti", 0.395, 0.9573, 0.0452], ["Al", 0.1931, 0.5316, 0.5099], ["O", 0.3457, 0.6933, 0.7664], ["O", 0.8658, 0.1595, 0.6255], ["Ti", 0.2352, 0.4074, 0.9688], ["O", 0.0603, 0.3352, 0.2271], ["Ti", 0.0175, 0.3138, 0.8571], ["O", 0.6787, 0.5269, 0.7329], ["Ti", 0.7526, 0.1756, 0.8895], ["O", 0.5928, 0.5899, 0.1556], ["O", 0.5523, 0.3001, 0.6412], ["Ti", 0.0195, 0.1762, 0.5786], ["O", 0.5642, 0.0282, 0.2526], ["O", 0.1985, 0.514, 0.1084], ["O", 0.8417, 0.7135, 0.836], ["O", 0.4359, 0.6831, 0.0479], ["O", 0.4626, 0.1018, 0.0648], ["O", 0.3676, 0.0039, 0.4184], ["Ti", 0.4414, 0.4131, 0.5365], ["O", 0.6447, 0.7408, 0.6013], ["O", 0.2328, 0.8986, 0.678], ["O", 0.4015, 0.7585, 0.5558], ["O", 0.0387, 0.8105, 0.188], ["O", 0.0643, 0.9381, 0.8654], ["Ti", 0.7123, 0.4795, 0.4345], ["Ti", 0.373, 0.8345, 0.6905], ["Ti", 0.4805, 0.2565, 0.0199], ["O", 0.4117, 0.8714, 0.902], ["Ti", 0.5856, 0.6132, 0.9871], ["O", 0.2442, 0.7136, 0.2109], ["O", 0.8811, 0.2636, 0.909], ["O", 0.6709, 0.1751, 0.0273], ["O", 0.7473, 0.5785, 0.0054], ["Ti", 0.2252, 0.5426, 0.2717], ["O", 0.0757, 0.3882, 0.9913], ["Ti", 0.5175, 0.1488, 0.7389], ["Ti", 0.6375, 0.0314, 0.1093], ["Ti", 0.9078, 0.905, 0.1267], ["O", 0.5967, 0.0617, 0.8395], ["O", 0.1962, 0.6505, 0.4047], ["O", 0.247, 0.3669, 0.8112], ["O", 0.9958, 0.0271, 0.0865], ["O", 0.5046, 0.2738, 0.8604], ["Ti", 0.7544, 0.5731, 0.1749], ["Al", 0.4046, 0.7097, 0.2025], ["O", 0.1901, 0.127, 0.583], ["Ti", 0.5685, 0.4123, 0.7714], ["O", 0.3874, 0.5481, 0.2452], ["Ti", 0.0244, 0.58, 0.6988], ["O", 0.2978, 0.5491, 0.9089], ["O", 0.1765, 0.9022, 0.3673], ["O", 0.4434, 0.4812, 0.7061], ["O", 0.6835, 0.4542, 0.2864], ["Ti", 0.1101, 0.0405, 0.9726], ["O", 0.8316, 0.0388, 0.8636], ["O", 0.8236, 0.7174, 0.1499], ["O", 0.9673, 0.895, 0.6789], ["Ti", 0.1213, 0.6908, 0.1036], ["Ti", 0.5217, 0.4458, 0.2533], ["O", 0.3636, 0.1324, 0.7421], ["O", 0.3312, 0.3044, 0.0329], ["Al", 0.3017, 0.5243, 0.7565], ["O", 0.3493, 0.5295, 0.5064], ["O", 0.5945, 0.9173, 0.0131], ["O", 0.0759, 0.7087, 0.7658], ["O", 0.8857, 0.8508, 0.9816], ["Ti", 0.0259, 0.4552, 0.1393], ["Al", 0.9227, 0.6411, 0.4902], ["Ti", 0.3407, 0.7133, 0.9278], ["Al", 0.5765, 0.8944, 0.8522], ["Ti", 0.115, 0.7726, 0.3339], ["Ti", 0.2464, 0.2332, 0.6948], ["O", 0.7523, 0.3457, 0.5083], ["O", 0.4904, 0.3684, 0.3869], ["O", 0.868, 0.6497, 0.634], ["O", 0.0111, 0.6213, 0.0178], ["Ti", 0.7264, 0.2285, 0.6139], ["O", 0.0325, 0.0307, 0.4905], ["O", 0.4048, 0.8767, 0.183], ["Ti", 0.658, 0.9209, 0.5887], ["O", 0.2508, 0.0055, 0.0323], ["O", 0.6016, 0.7247, 0.8666], ["O", 0.5785, 0.5531, 0.4896], ["O", 0.2077, 0.7649, 0.9887], ["O", 0.0728, 0.258, 0.7094], ["Al", 0.1179, 0.2976, 0.3559], ["O", 0.5446, 0.4809, 0.9238], ["O", 0.1874, 0.5342, 0.6635], ["O", 0.526, 0.3404, 0.142], ["O", 0.117, 0.1812, 0.9079], ["Ti", 0.531, 0.7182, 0.4823], ["O", 0.1979, 0.4265, 0.3849], ["O", 0.8179, 0.5911, 0.4028], ["Ti", 0.8698, 0.6821, 0.9882], ["O", 0.7965, 0.9272, 0.5239], ["O", 0.9835, 0.7809, 0.4471], ["O", 0.5762, 0.885, 0.4565], ["O", 0.7235, 0.8772, 0.7524], ["O", 0.9822, 0.4656, 0.7967], ["O", 0.7091, 0.2752, 0.7676], ["O", 0.6324, 0.0914, 0.6107]]}, "run_times": ["r²SCAN and HSE06 on the channel's crystal in our DFT code (8 atoms): 46 s on 16 vCPUs (Intel Xeon).", "melt and quench of the insulator on the channel with PET-MAD, 10 runs (245 atoms): 819 to 1,539 s each on 16 vCPUs (AMD EPYC, Intel Xeon).", "r²SCAN relaxation of the stack in our DFT code, 10 runs (245 atoms): 288 to 1,048 s each on 16 vCPUs (AMD EPYC, Intel Xeon).", "melt, quench and vibrations of the glass with PET-MAD, on its energy's gradient, 6 runs (116 atoms): 3,878 to 4,154 s each on 4 vCPUs (AMD EPYC).", "r²SCAN relaxation of the glass in our DFT code, 6 runs (116 atoms): 166 to 371 s each on 16 vCPUs (AMD EPYC).", "levels of the glass in our DFT code, once with HSE06 and twice with dielectric-dependent PBE0, 6 runs (116 atoms): 384 to 989 s each on 16 vCPUs (AMD EPYC, Intel Xeon)."]}